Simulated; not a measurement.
{"film": "amorphous InGaZnO₄ (cooled at 3 K/ps)", "defect": "two H in an oxygen vacancy", "method": "Plane-wave PAW DFT in VASP 6.6.1, with the potentials In_d, Ga_d_GW, Zn, O and H, at 450 eV, in a periodic amorphous cell of about 72 metal atoms, made self-consistent at the one k-point (¼, ¼, ¼). Each run begins with a rough one in PBEsol, which in a charged cell gives a BRMIX warning, as it starts from neutral atoms. Every run is a single point at a structure that r²SCAN relaxed in our DFT code, in a cell that a learned potential had quenched. A defect's structure is a minimum from a search about one site. It needn't be the lowest there, nor its charge the stable one. The cell has one defect for about 100 O, and a uniform background cancels any charge. Its O are matched to the perfect film's by the least movement, which also names any vacant site, and a distance from the defect is from the nearest of that site and its H. r²SCAN and LAK are meta-GGAs, and HSE06 is a screened hybrid. A quadrupole coupling, as NMR sees it, is C_Q = eQV_zz/h, where V_zz is the largest principal value in size of the electric field gradient at the nucleus, with the atoms at rest and no spin. η is that tensor's asymmetry, from 0 to 1, and near 1 the sign of C_Q means little. Q is 2.85783 for ²H, −25.58 for ¹⁷O, 772 for ¹¹⁵In, 107 for ⁷¹Ga and 122 for ⁶⁷Zn, in mb (Pyykkö, Mol. Phys. 116, 1328, 2018), the last good to 8%. The cores are frozen, so their polarisation is left out. The atoms described are any H, any hydroxyl's O, the nearest metal to any H on metal and, where electrons are trapped, the nearby metal or pair of metals whose spheres gain most s electrons in r²SCAN. Beside an H, those must also match the metals that hold the electrons in our DFT code. If that leaves no O or no metal, the most changed one is added, which is that within 4 Å whose 1s level the defect moves most, up or down. In, Ga and Zn count as bonded to O within 2.65, 2.35 and 2.5 Å, and to H within 2.45, 2.2 and 2.25, and H to O within 1.3.", "film's_making": "The film is modelled by 8 cubic, periodic and stoichiometric cells of 168 atoms, with no surface and no hydrogen of their own. A learned potential cooled each from a melt, at 3 K/ps from 1,900 to 700 K, at no pressure. r²SCAN relaxed the cells to zero pressure, though a cube keeps a shear stress of about 1 GPa, and aged them: it put a vacancy (neutral, and +2) or a proton at each O, or a hydride beside each metal atom, relaxed, undid that and relaxed again, and kept any form that was over 0.04 eV lower with no O–O or metal–metal bond. A wider search can still find lower ones. A sputtered or ALD film isn't made so, and its structure may differ.", "known_errors": "Against PySCF's r²SCAN with all electrons in 11 small molecules, the gradients at In, Ga and Zn were on average 10 to 12% too small with the usual potentials, and 2 to 4% with semicore ones, which free the next s and p shells. With either they were about 4% too small at O, and 3% too large at H. In four cells of amorphous InGaZnO₄, semicore potentials raised In's by 10%, Ga's by 9% and Zn's by 4%. No value here is corrected for that. In five defects' cells with the usual potentials, a cutoff of 600 eV or four k-points moved an element's in r²SCAN by under 1% on average. No larger cell was tried, and no second code has repeated a film.", "lab_check": "Against seven measured couplings of Zn, Ga and O in crystalline oxides and hydroxides, r²SCAN's median miss was 20%, which misses our bar of 15%, LAK's 20% and HSE06's 18%. r²SCAN's were 20 to 26% too small at three Ga, 43% at the one Zn, and up to 17% too large at three O. With semicore potentials, which we tried afterwards, its median miss was 18%. We found none at In or H, or in a film.", "series": "Quadrupole couplings: pairs of H in oxygen vacancies in amorphous InGaZnO₄ (cooled at 3 K/ps)", "cell": {"name": "cell 3, site 72", "atoms_with_no_defect": "In24 Ga24 Zn24 O96", "side_Å": 12.85, "film's_density_g/cm³": 5.88}, "charge": "0", "hydrogen_is": "two H on metals", "metals_about_the_vacant_site_in_the_perfect_film": "InGaZn2", "atoms_within_4_Å_of_the_defect_or_described_below,_by_their_numbers_in_this_cell,_xyz_in_Å": "the vacant site: -0.26 1.72 -0.39; H 167: 0.00 0.00 0.00; H 168: -0.15 2.27 -0.83; Ga 43: -0.30 3.52 0.22; Zn 51: 0.80 2.09 -2.23; In 15: 0.31 0.55 1.65; O 118: -2.39 1.40 0.57; O 149: -1.15 -0.82 -1.95; Zn 69: -2.26 0.32 -0.92; In 8: -0.13 -2.32 -0.95; O 125: 0.08 -2.25 1.16; O 107: 0.12 2.98 2.01; O 136: 1.16 4.58 -0.12; O 97: -1.91 4.27 -0.13; O 142: 2.08 0.69 -1.73; O 99: 2.12 1.49 1.06; O 143: -0.38 1.61 -3.69; O 88: -1.46 0.13 2.71; O 123: 1.43 3.84 -2.97; Ga 31: 3.09 0.66 -0.20; O 77: -3.32 1.96 -1.98; In 17: -2.18 2.68 -3.55; O 154: 1.71 -0.40 3.03; In 3: -3.65 2.98 -0.01; O 130: 3.55 -1.18 0.02; O 121: 1.90 -3.14 -0.87; Ga 44: 2.09 5.22 -1.64; In 13: -1.58 -2.34 2.55; Zn 71: 2.34 3.13 2.02; O 116: -1.87 4.69 -3.25; In 2: 1.99 -3.07 1.36; Ga 46: -3.06 1.15 2.30", "nuclei": [{"nucleus": "²H of atom 167", "is": "an H on metal", "neighbours_(and_how_many_O_each_metal_has)": "In at 1.76 Å (4 O); nearest O at 2.41 and 2.54 Å", "C_Q_MHz": {"r²SCAN": 0.055, "LAK": 0.057, "HSE06": 0.056}, "η": {"r²SCAN": 0.07, "LAK": 0.07, "HSE06": 0.07}}, {"nucleus": "²H of atom 168", "is": "an H on metal", "neighbours_(and_how_many_O_each_metal_has)": "Ga at 1.64 Å (3 O), Zn at 1.71 Å (3 O); nearest O at 2.75 and 2.76 Å", "C_Q_MHz": {"r²SCAN": 0.078, "LAK": 0.081, "HSE06": 0.081}, "η": {"r²SCAN": 0.27, "LAK": 0.27, "HSE06": 0.27}}, {"nucleus": "¹⁷O of atom 125", "is": "the most changed O within 4 Å", "neighbours_(and_how_many_O_each_metal_has)": "In at 2.08 Å (5 O), In at 2.12 Å (5 O), In at 2.17 Å (6 O)", "from_the_defect_Å": 2.54, "in_the_perfect_film": "In at 2.16 Å (5 O), In at 2.18 Å (5 O), In at 2.34 Å (6 O), In at 2.40 Å (6 O)", "moved_from_there_Å": 0.56, "in_the_perfect_film_in_r²SCAN": {"C_Q_MHz": 1.31, "η": 0.4}, "C_Q_MHz": {"r²SCAN": 5.56, "LAK": 5.2, "HSE06": 5.83}, "η": {"r²SCAN": 0.18, "LAK": 0.17, "HSE06": 0.18}}, {"nucleus": "¹¹⁵In of atom 15", "is": "the nearest metal to an H on metal", "neighbours": "O at 2.11, 2.12, 2.18 and 2.47 Å; H at 1.76 Å; nearest metal Zn at 3.30 Å", "from_the_defect_Å": 1.76, "in_the_perfect_film": "O at 2.05, 2.07, 2.24, 2.29, 2.34 and 2.56 Å; nearest metal Ga at 3.21 Å", "moved_from_there_Å": 0.18, "in_the_perfect_film_in_r²SCAN": {"C_Q_MHz": -382, "η": 0.73}, "C_Q_MHz": {"r²SCAN": 401, "LAK": 397, "HSE06": 418}, "η": {"r²SCAN": 0.25, "LAK": 0.26, "HSE06": 0.24}}, {"nucleus": "⁷¹Ga of atom 43", "is": "the nearest metal to an H on metal", "neighbours": "O at 1.81, 1.84 and 1.92 Å; H at 1.64 Å; nearest metal Zn at 3.05 Å", "from_the_defect_Å": 1.64, "in_the_perfect_film": "O at 1.81, 1.84, 1.88 and 1.92 Å; nearest metal Zn at 3.07 Å", "moved_from_there_Å": 0.13, "in_the_perfect_film_in_r²SCAN": {"C_Q_MHz": 16.4, "η": 0.66}, "C_Q_MHz": {"r²SCAN": -15.0, "LAK": -15.0, "HSE06": -15.8}, "η": {"r²SCAN": 0.28, "LAK": 0.3, "HSE06": 0.25}}], "other_atoms_within_4_Å": {"columns": "the atom (and its neighbours), its distance from the defect in Å, C_Q in MHz in the perfect film in r²SCAN, the same here in r²SCAN, LAK and HSE06, and η here in r²SCAN", "rows": ["Zn 51 (3 O and 1 H, was 4 O) 1.71 -15.0 12.8 12.6 12.8 0.73", "O 118 (InGaZn, was InGaZn2) 2.36 2.83 -2.68 -2.57 -2.72 0.64", "O 149 (InGaZn) 2.41 5.91 5.56 5.19 5.78 0.38", "Zn 69 (4 O, was 5 O) 2.46 -26.9 -36.0 -36.4 -37.8 0.73", "In 8 (5 O) 2.51 152 -194 -192 -206 0.35", "O 107 (InGa2Zn) 2.74 -3.21 -4.09 -3.91 -4.24 0.77", "O 136 (Ga2Zn) 2.75 4.70 4.59 4.29 4.77 0.69", "O 97 (InGaZn) 2.76 5.43 5.33 4.97 5.54 0.85", "O 142 (Ga2Zn) 2.79 3.91 4.68 4.31 4.89 0.38", "O 99 (InGaZn) 2.80 5.67 5.09 4.81 5.23 0.43", "O 143 (In2Zn) 2.95 5.79 5.62 5.26 5.86 0.51", "O 88 (In2GaZn) 3.08 2.85 -2.37 -2.22 -2.51 0.74", "O 123 (InGaZn2) 3.09 2.36 2.44 2.34 2.53 0.69", "Ga 31 (4 O) 3.17 13.3 13.3 13.3 13.8 0.24", "O 77 (In3Zn) 3.39 -1.74 2.36 2.08 2.62 0.84", "In 17 (4 O, was 5 O) 3.42 175 181 178 190 0.33", "O 154 (InGa2) 3.50 4.16 4.36 3.98 4.62 0.21", "In 3 (6 O) 3.63 -200 -152 -150 -161 0.74", "O 130 (Ga3) 3.74 3.39 4.07 3.77 4.24 0.56", "O 121 (In2GaZn) 3.77 -2.85 -2.65 -2.48 -2.81 0.77", "Ga 44 (5 O) 3.80 -16.4 -17.5 -17.6 -18.1 0.43", "In 13 (6 O) 3.81 198 -145 -144 -152 0.35", "Zn 71 (4 O) 3.82 26.5 31.8 32.4 32.3 0.91", "O 116 (In3) 3.84 3.37 3.57 3.29 3.78 0.73", "In 2 (5 O) 3.90 177 -222 -219 -235 0.82", "Ga 46 (5 O) 3.93 18.0 16.3 16.3 16.8 0.47"]}, "run_times": ["r²SCAN ground state, with core levels and field gradients, in VASP, 2 runs (168 to 169 atoms): 612 to 847 s each on 16 vCPUs (AMD EPYC).", "LAK ground state, with core levels and field gradients, in VASP (169 atoms): 599 s on 16 vCPUs (Intel Xeon).", "HSE06 ground state, with core levels and field gradients, in VASP (169 atoms): 2,819 s on 16 vCPUs (AMD EPYC)."]}